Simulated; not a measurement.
{"formula": "C12H12Cu2N2O10", "space_group": "P-1", "property": "band gap", "method": {"name": "HSE06, without phonons or spin–orbit coupling", "program": "dft", "known_error": "In our tests on nine magnetic oxides of copper, HSE06's gap was always wider than the measured one, by 1.4 eV on average."}, "notes": ["Excitations within a partly filled d shell can absorb light far below this gap.", "Coordinates of k are in the reciprocal axes of the conventional cell.", "The remaining notes are on the crystal's structure and ground state.", "r²SCAN binds monovalent Cu in oxides too weakly against divalent Cu and the metal, by about 0.1 eV for each Cu atom in our test against measurement. So it makes Cu₂O unstable against CuO and Cu, though the real one is stable.", "r²SCAN+rVV10 can choose the wrong magnetic order, or give one to a crystal that really has none."], "structure": {"cell": {"a": 6.127, "b": 6.66, "c": 9.492, "alpha": 98.82, "beta": 92.91, "gamma": 118.29}, "sites": [["N", "2i", 0.1514, 0.3578, 0.3969], ["H", "2i", 0.2616, 1.0324, 1.0026], ["H", "2i", 0.2632, 0.7056, 1.0253], ["H", "2i", 0.2594, 0.2022, 0.7557], ["H", "2i", 0.3434, 0.9268, 0.8658], ["H", "2i", 0.2515, 0.481, 0.9493], ["H", "2i", 0.422, 0.0863, 0.5427], ["Cu", "2i", 0.1508, 0.4189, 0.2028], ["C", "2i", 0.0626, 0.4307, 0.51], ["C", "2i", 0.0995, 0.3695, 0.6459], ["C", "2i", 0.2311, 0.2447, 0.6529], ["C", "2i", 0.2752, 0.2381, 0.4069], ["C", "2i", 0.3199, 0.18, 0.5353], ["C", "2i", 0.367, 0.1736, 0.2745], ["O", "2i", 0.0258, 0.4196, 0.7648], ["O", "2i", 0.2185, 0.8893, 0.9333], ["O", "2i", 0.2973, 0.5801, 0.0443], ["O", "2i", 0.3187, 0.2403, 0.162], ["O", "2i", 0.484, 0.0645, 0.276]], "relaxed_in": "r²SCAN+rVV10", "starting_structure": "a measured one from the Crystallography Open Database"}, "values": {"band_gap_eV": 2.54, "gap_type": "direct", "valence_top_at": "Γ", "conduction_bottom_at": "Γ", "least_direct_gap_eV": 2.54, "sizes_of_the_largest_moments_within_atomic_spheres_μB": {"Cu": 0.74}}, "ground_state": {"method": "r²SCAN+rVV10", "program": "dft", "energy_above_hull_meV_per_atom": 154, "band_gap_eV": 1.49, "magnetic_order": "antiferromagnetic"}, "notes_on_the_results": {"notes": ["The conduction bands are as low at the zone-boundary point k = (0, 0, 0.5), to within 0.01 eV.", "The remaining notes are on the crystal's structure and ground state.", "Its volume ends 7% smaller than in the measured structure from which it began. The calculation leaves out thermal and zero-point expansion."]}, "run_times": {"this_property": ["HSE06 single point with band energies (38 atoms, 24 k-points, bands at 4 k-points, spin-polarised): 90 s on 16 vCPUs (Intel Xeon)."]}}